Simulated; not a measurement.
{"formula": "CaAg3", "space_group": "Pmmn", "property": "plasma frequency and Fermi velocity", "method": {"name": "r²SCAN", "program": "The DFT code and BoltzTraP2 26.3.1", "known_error": "In our tests on 28 metals, its plasma frequencies missed the measured ones by 13% in the median and were mostly too high, most of all in the magnets Fe and FeSn, at 1.7 and 2.6 times the measured."}, "notes": ["BoltzTraP2 interpolated the bands from 540 irreducible k-points. The sums over the Fermi surface are at 300 K, without spin–orbit coupling. The plasma frequency is Drude's, unscreened. All electrons are taken to have one mean free path λ, which isn't calculated. Correlations that make electrons heavier are left out."], "caution": "The crystal's structure or ground state is in some doubt; see the notes after the results.", "values": {"plasma_frequency_eV": 5.88, "rms_fermi_velocity_1e5_m_per_s": 8.96, "resistivity_times_mean_free_path_1e-16_ohm_m2": 13.3, "lowest_plasma_frequency_eV": 5.47, "highest_plasma_frequency_eV": 6.38, "resistivity_times_mean_free_path_along_best_axis_1e-16_ohm_m2": 11.6, "resistivity_times_mean_free_path_along_worst_axis_1e-16_ohm_m2": 15.1}, "structure": {"origin_choice": 2, "cell": {"a": 4.889, "b": 6.168, "c": 5.477}, "sites": [["Ca", "2a", 0.25, 0.25, 0.147], ["Ag", "2b", 0.25, 0.75, 0.216], ["Ag", "4e", 0.25, 0.0075, 0.6536]], "relaxed_in": "r²SCAN", "starting_structure": "a calculated one from the Alexandria database"}, "ground_state": {"method": "r²SCAN", "program": "dft", "energy_above_hull_meV_per_atom": 43, "magnetic_order": "none"}, "notes_on_the_results": {"notes": ["The plasma frequency is 6.38 eV along a, 5.75 along b and 5.47 along c, with a root mean square of 5.88. On their own k-mesh, these sums have 0.34 states per eV and atom at the Fermi level.", "The resistivity times λ is 11.6 × 10⁻¹⁶ Ω m² along a, 13.7 along b and 15.1 along c, with a harmonic mean of 13.3.", "The remaining notes are on the crystal's structure and ground state.", "Another structure of this formula, one from Alexandria in space group R-3m, lies 26 meV per atom below the crystal."]}, "run_times": {"this_property": ["r²SCAN single point with band energies (8 atoms, 256 k-points, bands at 84 k-points): 25 s on 4 vCPUs (AMD EPYC).", "r²SCAN single point with band energies, 4 runs (8 atoms, 256 k-points): from 10 s (bands at 220 k-points) to 19 s (bands at 320 k-points) on 16 vCPUs (AMD EPYC), summing to 62 s.", "BoltzTraP2, band interpolation and Boltzmann transport, 3 runs (8 atoms, 6 bands): from 10 s (84 irreducible k-points) to 15 s (540 irreducible k-points) on 4 vCPUs (AMD EPYC), summing to 37 s.", "Together these used 21 vCPU-minutes."]}}